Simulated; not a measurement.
{"formula": "Bi6Cu3S10I", "space_group": "Pnma", "property": "the band gap in LAK, TASK, mTASK or HLE17, semilocal stand-ins for a hybrid", "method": {"name": "a meta-GGA made for gaps, starting from the crystal as relaxed in r²SCAN", "program": "VASP 6.6.1", "settings": {"functional": "LAK"}, "run_in": "LAK", "in_general": "Each meta-GGA is self-consistent on the ground state's structure and magnetic order, without spin–orbit coupling. Against measured gaps, our mean signed errors for s–p semiconductors and for insulators over 4.5 eV were: TASK +0.1 and −0.5 eV, mTASK +0.4 and +0.5, LAK −0.2 and −2.4, HLE17 −0.3 and −1.7, and r²SCAN −0.6 and −2.5. All were low for oxides with empty d shells, and TASK averaged −0.7 in oxides and fluorides. VASP gives the levels, and our own scripts find the band edges. Any check in GPAW calls Libxc through a wrapper of our own for LAK and HLE17, and makes some of its PAW files afresh."}, "structure": {"cell": {"a": 17.615, "b": 4.001, "c": 27.487}, "sites": [["Bi", "4c", 0.0132, 0.25, 0.1483], ["Bi", "4c", 0.1341, 0.25, 0.7413], ["Bi", "4c", 0.2427, 0.25, 0.3441], ["Bi", "4c", 0.339, 0.25, 0.0744], ["Bi", "4c", 0.4013, 0.25, 0.507], ["Bi", "4c", 0.4547, 0.25, 0.9374], ["Cu", "4c", 0.0528, 0.25, 0.3124], ["Cu", "4c", 0.3178, 0.25, 0.6146], ["Cu", "4c", 0.3394, 0.25, 0.7505], ["S", "4c", 0.0311, 0.25, 0.9473], ["S", "4c", 0.0817, 0.25, 0.5121], ["S", "4c", 0.1341, 0.25, 0.0783], ["S", "4c", 0.1468, 0.25, 0.8365], ["S", "4c", 0.1955, 0.25, 0.6344], ["S", "4c", 0.2401, 0.25, 0.249], ["S", "4c", 0.3788, 0.25, 0.83], ["S", "4c", 0.4, 0.25, 0.6792], ["S", "4c", 0.4716, 0.25, 0.2516], ["S", "4c", 0.4775, 0.25, 0.1154], ["I", "4c", 0.2514, 0.25, 0.9545]], "relaxed_in": "r²SCAN", "starting_structure": "a measured one from the Crystallography Open Database"}, "values": {"band_gap_in_LAK_in_eV": 0.93, "excess_of_the_least_direct_gap_over_the_band_gap_in_LAK_in_eV": 0}, "notes_on_the_results": {"notes": ["Band gap in LAK, by VASP, on the structure that r²SCAN gave: 0.93 eV, direct, at Γ.", "Band gap in r²SCAN itself, by our DFT code in the ground state: 0.77 eV, direct, at Γ."]}, "run_times": {"this_calculation": ["VASP, LAK ground state and band-edge search (80 atoms, 12 k-points): 9.7 h on 60 vCPUs (AMD EPYC)."]}}